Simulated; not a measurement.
{"formula": "FeRh4Zn2Si", "space_group": "P4/mmm", "property": "band gap", "method": {"name": "HSE06, without phonons or spin–orbit coupling", "program": "dft", "known_error": "In our tests HSE06 closed several narrow gaps, of up to 0.3 eV, and an optical one of 0.75 eV. A zero can also be false where the real crystal has a lower symmetry."}, "notes": ["The remaining notes are on the crystal's structure and ground state.", "r²SCAN puts the magnetic metals Cr, Fe and Co too low in energy beside many of their compounds, so one that has been made can seem unstable, most of all where that element is among its competing phases.", "r²SCAN can give a metal moments that are too large, or that the real one lacks, and can choose the wrong order."], "values": {"band_gap_eV": 0.0}, "structure": {"cell": {"a": 4.179, "c": 5.96}, "sites": [["Fe", "1a", 0, 0, 0], ["Rh", "4i", 0, 0.5, 0.2592], ["Zn", "1b", 0, 0, 0.5], ["Zn", "1c", 0.5, 0.5, 0], ["Si", "1d", 0.5, 0.5, 0.5]], "relaxed_in": "r²SCAN", "starting_structure": "a calculated one from the Open Quantum Materials Database"}, "ground_state": {"method": "r²SCAN", "program": "dft", "energy_above_hull_meV_per_atom": 2, "band_gap_eV": 0.0, "magnetic_order": "ferromagnetic"}, "notes_on_the_results": {"notes": ["Neither spin has a gap at the Fermi level in HSE06."]}, "run_times": {"this_property": ["HSE06 single point with band energies (8 atoms, 245 k-points, bands at 12 k-points, spin-polarised): 63 s on 16 vCPUs (AMD EPYC).", "HSE06 single point (8 atoms, 245 k-points, spin-polarised): 30 s on 16 vCPUs (AMD EPYC).", "Together these used 25 vCPU-minutes."]}}